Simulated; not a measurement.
{"formula": "ZrCoIn", "space_group": "P-62m", "property": "Bader charges", "method": {"name": "r²SCAN, with Bader's analysis of the density", "program": "our DFT code", "known_error": "In our tests on over 100 crystals, our DFT code's and VASP's mean charges of an element differed by 0.01 e in the median, and by about 0.3 e at most, in perchlorates, where our DFT code's match a calculation with all the electrons."}, "notes": ["Sites are numbered by element in the order of the structure's list, and are given only where an element's atoms differ by 0.05 e or more.", "A Bader charge is not an oxidation state: in a salt it's usually smaller, and in an alloy it also counts how the atoms share the space.", "Our own script averages the atoms' charges, and gives any maximum of the density on a bond between two like atoms of a non-metal or metalloid to those atoms.", "Electrons between the atoms, as in an electride, count as an atom's unless the density has a maximum there.", "The remaining notes are on the crystal's structure and ground state.", "r²SCAN puts the magnetic metals Cr, Fe and Co too low in energy beside many of their compounds, so one that has been made can seem unstable, most of all where that element is among its competing phases.", "r²SCAN can give a metal moments that are too large, or that the real one lacks, and can choose the wrong order."], "caution": "The crystal's structure or ground state is in some doubt; see the notes after the results.", "values": {"mean_charges_e": {"Zr": 1.4, "Co": -1.06, "In": -0.34}, "charges_of_unlike_sites_e": {"Co1": -0.79, "Co2": -1.19}, "mean_basin_volumes_Å3": {"Zr": 15.2, "Co": 17.7, "In": 20.3}}, "structure": {"cell": {"a": 7.387, "c": 3.376}, "sites": [["Zr", "3f", 0.3991, 0, 0], ["Co", "1a", 0, 0, 0], ["Co", "2d", "1/3", "2/3", 0.5], ["In", "3g", 0.7327, 0, 0.5]], "relaxed_in": "r²SCAN", "starting_structure": "a calculated one from the Alexandria database"}, "ground_state": {"method": "r²SCAN", "program": "our DFT code", "energy_above_hull_meV_per_atom": 60, "magnetic_order": "ferrimagnetic", "kind_of_order_is_decided_in_this_method": false}, "notes_on_the_results": {"notes": ["The remaining notes are on the crystal's structure and ground state.", "Another structure of this formula, one from Alexandria in space group Pmma, lies 10 meV per atom below the crystal.", "The magnetic order is undecided, since most of the net moment is that of Co spins, alone or in chains or layers, on which the other spins' couplings largely cancel, and no order was obtained that differs only in that these alternate."]}, "run_times": {"this_property": ["Our DFT code, r²SCAN single point with Bader charges (9 atoms, 735 k-points, spin-polarised): 54 s on 16 vCPUs (AMD EPYC)."]}}